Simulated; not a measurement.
{"formula": "Na2PdSiP2", "space_group": "Ibam", "property": "orbital make-up of the electronic states", "method": {"name": "r²SCAN, with Löwdin's projections of the states", "program": "our DFT code", "known_error": "In our tests on 61 crystals, our DFT code and VASP agreed within 0.05 eV on a centre and 1 point on a share nine times in ten, but another choice of orbitals often changes a share by 10 to 60% of itself, and typically moves a centre by 0.1 eV, or by 0.3 for an early metal's d and 0.7 for a metal's p."}, "notes": ["Our DFT code projects the states on free atoms' orbitals, made orthogonal by Löwdin's method, and our own script averages over energy, so counts and shares are approximate.", "A shell's centre is the mean energy of the middle 80% of its filled states, over all its element's atoms, and its marks are the means around their 10% and 90% points. Its count includes its share of the bonds, so a formally empty shell has one too.", "Energies are from the valence-band top, and states are counted down to −12 eV, or −17 for Si 3p and P 3p. A shell may have gaps between its marks, so its centre is a mean and needn't be a level. Weight in a distant band can pull a mark far out, and the centre too.", "The shares of the highest filled and the lowest empty state are means over any states that are degenerate with them. Those within 0.3 eV can differ, since a flatter band nearby can outweigh that state."], "caution": "Some of these results are doubtful; see the notes after them.", "values": {"filled_shells": {"Pd 4d": {"electrons_per_atom": 9.4, "centre_eV": -2.78, "lower_mark_eV": -4.8, "upper_mark_eV": -0.9}, "Si 3p": {"electrons_per_atom": 2.5, "centre_eV": null, "lower_mark_eV": null, "upper_mark_eV": -1.6}, "P 3p": {"electrons_per_atom": 4.1, "centre_eV": -3.44, "lower_mark_eV": -6.6, "upper_mark_eV": -0.7}}, "shares_within_0.3_eV_of_the_valence_band_top_percent": {"P 3p": 50, "Pd 4d": 41, "Si 3p": 3, "the rest": 6}, "shares_within_0.3_eV_of_the_conduction_band_bottom_percent": {"P 3p": 30, "Pd 4d": 12, "Si 3p": 2, "the rest": 57}, "shares_of_the_highest_filled_state_percent": {"P 3p": 58, "Pd 4d": 36, "Si 3p": 1, "the rest": 5}, "shares_of_the_lowest_empty_state_percent": {"P 3p": 32, "Pd 4d": 13, "the rest": 56}}, "structure": {"cell": {"a": 5.31, "b": 13.567, "c": 6.025}, "sites": [["Na", "8j", 0.2054, 0.1767, 0], ["Pd", "4a", 0, 0, 0.25], ["Si", "4b", 0.5, 0, 0.25], ["P", "8j", 0.2014, 0.3973, 0]], "relaxed_in": "r²SCAN", "starting_structure": "a calculated one from the Alexandria database"}, "ground_state": {"method": "r²SCAN", "program": "our DFT code", "energy_above_hull_meV_per_atom": 91, "magnetic_order": "none"}, "notes_on_the_results": {"notes": ["Part of Si 3p lies far down, among the s bands, which pull its lower mark down to −11.7 eV, and can pull its centre too, which comes out at −6.01 eV, so neither is given as a value.", "The rest of the states lies in shells that aren't named, such as most elements' outer s, or in no orbital, as between the atoms. At the conduction-band bottom it is so large that the named shells are a poor description. Most metals' empty p shells aren't projected on, so their neighbours' counts and shares take in part of that weight.", "The remaining notes are on the crystal's structure and ground state.", "At its size, the gap in r²SCAN is typically 20 to 40% too narrow, by our tests, and can be under half the real one."]}, "run_times": {"this_property": ["Our DFT code, r²SCAN single point with density of states (12 atoms, 6×6×6 k-mesh, 11×11×11 k-mesh for the density of states): 35 s on 16 vCPUs (Intel Xeon)."]}}